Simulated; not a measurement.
{"formula": "Sr6FeN5", "space_group": "P6_3/mcm", "property": "electric field gradients and quadrupole couplings", "method": {"name": "r²SCAN", "program": "dft", "known_error": "In our tests on 74 crystals, none a known magnet or with a U, 83 quadrupole couplings lay typically 10% from the measured ones, but small ones can be far off, and in four salts with nearly degenerate d orbitals Fe's Mössbauer splittings were mostly 1.6 to 3 times too large."}, "notes": ["The gradients are for atoms at rest. Vzz is the tensor's principal value of largest size. A coupling is the size of eQVzz/h, for the isotope's tabulated quadrupole moment Q (Stone, IAEA, INDC(NDS)-0833, 2021). A site's number counts its element's sites in the structure's order.", "The remaining notes are on the crystal's structure and ground state.", "r²SCAN can choose the wrong magnetic order, or give one to a crystal that really has none."], "caution": "The crystal's structure or ground state is in some doubt; see the notes after the results.", "structure": {"cell": {"a": 6.606, "c": 13.06}, "sites": [["Sr", "12k", 0.3975, 0, 0.1221], ["Fe", "2a", 0, 0, 0.25], ["N", "4d", "1/3", "2/3", 0], ["N", "6g", 0.727, 0, 0.25]], "relaxed_in": "r²SCAN", "starting_structure": "a guess, made by putting other elements into another crystal's structure, and relaxing or resizing it with learned potentials"}, "values": {"sites": {"Sr": {"Vzz_1e21_V_per_m2": 9.1, "asymmetry": 0.24, "isotope": "87Sr", "quadrupole_coupling_size_MHz": 67.1, "highest_NQR_line_MHz": 11.1}, "Fe": {"Vzz_1e21_V_per_m2": -6.28, "asymmetry": 0.28}, "N1": {"Vzz_1e21_V_per_m2": -1.05, "asymmetry": 0.16, "Vzz_axis": "at 47° to its shortest bond (to Sr)", "isotope": "14N", "quadrupole_coupling_size_MHz": 0.517, "highest_NQR_line_MHz": 0.409}, "N2": {"Vzz_1e21_V_per_m2": -2.01, "asymmetry": 0.61, "Vzz_axis": "at right angles to c", "isotope": "14N", "quadrupole_coupling_size_MHz": 0.993, "highest_NQR_line_MHz": 0.897}}}, "ground_state": {"method": "r²SCAN", "program": "dft", "energy_above_hull_meV_per_atom": 19, "magnetic_order": "antiferromagnetic", "kind_of_order_is_decided_in_this_method": false}, "notes_on_the_results": {"notes": ["By Löwdin's projections, N1's p orbital along the axis of Vzz holds 1.44 electrons, and the two across it 1.40 each on average; N2's p orbital along the axis of Vzz holds 1.45 electrons, and the two across it 1.39 each on average. These counts move charge from anions to cations, so they compare only between sites with like neighbours, and to about 0.03 electron. In our tests an imbalance of under 0.2 electron followed the gradient poorly.", "The gradients are those of the magnetic state, whose order, uneven filling of the orbitals or slight distortion can give a site a gradient or an asymmetry that the structure's symmetry forbids. Where it makes a site's atoms differ, the largest is given. Vzz runs from −2.01 to −1.71 at N2 and from +8.13 to +9.10 at Sr. An NQR line leaves out the hyperfine field of that order, which would split it.", "The remaining notes are on the crystal's structure and ground state.", "A distortion to a lower symmetry shifts atoms by up to 0.09 Å, which is averaged out in the structure that is given.", "Without a U, the gap in r²SCAN of a compound with moments on an open d shell can be several times too narrow."]}, "run_times": {"this_property": ["r²SCAN single point with electric field gradients (96 atoms, 48 k-points, spin-polarised): 14 min on 32 vCPUs (AMD EPYC).", "r²SCAN single point (96 atoms, 48 k-points, spin-polarised): 17 min on 32 vCPUs (AMD EPYC).", "Together these used 17 vCPU-hours."]}}